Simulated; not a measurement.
{"formula": "Tm2S3", "space_group": "Pnma", "property": "electric field gradients and quadrupole couplings", "method": {"name": "r²SCAN", "program": "our DFT code", "known_error": "In our tests on 74 crystals, 83 quadrupole couplings of various elements lay typically 10% from the measured ones, and within 25% four times in five, though small ones can be far off."}, "notes": ["The gradients are for atoms at rest. Vzz is the tensor's principal value of largest size. A coupling is the size of eQVzz/h, for the isotope's tabulated quadrupole moment Q (Stone, IAEA, INDC(NDS)-0833, 2021). A site's number counts its element's sites in the structure's order.", "Any hyperfine field from the 4f moments of Tm is left out.", "The remaining notes are on the crystal's structure and ground state.", "A real form can lie above another if it is made at high pressure or temperature. DFT can also misrank two forms, as r²SCAN puts rutile above anatase, and hcp Co above bcc.", "Tm is calculated as trivalent, with its 4f electrons held in the core, so their moment and levels are left out. Its PAW file is pslibrary's, regenerated with an added f projector that was set by agreement with VASP.", "Tm's empty 4f level may really lie below the conduction band, and narrow the gap."], "caution": "Some of these results are doubtful; see the notes after them.", "structure": {"cell": {"a": 10.459, "b": 3.796, "c": 10.377}, "sites": [["Tm", "4c", 0.0106, 0.25, 0.1868], ["Tm", "4c", 0.1916, 0.25, 0.5038], ["S", "4c", 0.1185, 0.25, 0.9442], ["S", "4c", 0.2736, 0.25, 0.1937], ["S", "4c", 0.4537, 0.25, 0.8728]], "relaxed_in": "r²SCAN", "starting_structure": "a calculated one from the Materials Project"}, "values": {"sites": {"Tm1": {"Vzz_1e21_V_per_m2": null}, "Tm2": {"Vzz_1e21_V_per_m2": null}, "S1": {"Vzz_1e21_V_per_m2": -3.08, "asymmetry": 0.36, "Vzz_axis": "towards a neighbouring Tm", "isotope": "33S", "quadrupole_coupling_size_MHz": 5.16, "highest_NQR_line_MHz": 2.64}, "S2": {"Vzz_1e21_V_per_m2": 1.81, "asymmetry": 0.24, "Vzz_axis": "at 54° to its shortest bond (to Tm)", "isotope": "33S", "quadrupole_coupling_size_MHz": 3.03, "highest_NQR_line_MHz": 1.53}, "S3": {"Vzz_1e21_V_per_m2": -2.54, "asymmetry": 0.15, "Vzz_axis": "towards a neighbouring Tm", "isotope": "33S", "quadrupole_coupling_size_MHz": 4.26, "highest_NQR_line_MHz": 2.14}}}, "ground_state": {"method": "r²SCAN", "program": "our DFT code", "energy_above_hull_meV_per_atom": 29, "magnetic_order_without_4f_moments": "none"}, "notes_on_the_results": {"notes": ["In 10²¹ V/m², Vzz comes out as +6.41 (asymmetry 0.46) at Tm1 and −7.05 (asymmetry 0.07) at Tm2. That isn't given as a value, since the 4f electrons are frozen as a round shell, which leaves out their own gradient.", "By Löwdin's projections, S1's p orbital along the axis of Vzz holds 1.62 electrons, and the two across it 1.56 each on average; S2's p orbital along the axis of Vzz holds 1.57 electrons, and the two across it 1.60 each on average; S3's p orbital along the axis of Vzz holds 1.62 electrons, and the two across it 1.57 each on average. These counts move charge from anions to cations, so they compare only between sites with like neighbours, and to about 0.03 electron. In our tests an imbalance of under 0.2 electron followed the gradient poorly.", "The remaining notes are on the crystal's structure and ground state.", "The crystal lies 29 meV per atom above another structure of this formula, a measured one (COD 1537163) in space group Ia-3.", "At its size, the gap in r²SCAN is typically 20 to 40% too narrow, by our tests, and can be under half the real one."]}, "run_times": {"this_property": ["Our DFT code, r²SCAN single point with electric field gradients (20 atoms, 90 k-points): 12 s on 4 vCPUs (AMD EPYC).", "Our DFT code, r²SCAN single point (20 atoms, 90 k-points): 23 s on 4 vCPUs (AMD EPYC).", "Together these used 2.3 vCPU-minutes."]}}